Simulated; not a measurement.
{"formula": "La3CuGaSe7", "space_group": "P6_3", "property": "plasma frequency and Fermi velocity", "method": {"name": "r²SCAN+rVV10", "program": "The DFT code and BoltzTraP2 26.3.1", "known_error": "In our tests on 28 metals, its plasma frequencies missed the measured ones by 13% in the median and were mostly too high, most of all in the magnets Fe and FeSn, at 1.7 and 2.6 times the measured."}, "notes": ["BoltzTraP2 interpolated the bands from 54 irreducible k-points. The sums over the Fermi surface are at 300 K, without spin–orbit coupling. The plasma frequency is Drude's, unscreened. All electrons are taken to have one mean free path λ, which isn't calculated. Correlations that make electrons heavier are left out."], "structure": {"cell": {"a": 10.644, "c": 6.172}, "sites": [["La", "6c", 0.1383, 0.3662, 0], ["Cu", "2a", 0, 0, 0.4756], ["Ga", "2b", "1/3", "2/3", 0.5867], ["Se", "2b", "1/3", "2/3", 0.2049], ["Se", "6c", 0.0932, 0.5759, 0.7322], ["Se", "6c", 0.0954, 0.2522, 0.4868]], "relaxed_in": "r²SCAN+rVV10", "starting_structure": "a calculated one from the Materials Project"}, "values": {"plasma_frequency_eV": 1.35, "rms_fermi_velocity_1e5_m_per_s": 1.93, "resistivity_times_mean_free_path_1e-16_ohm_m2": 57.1, "lowest_plasma_frequency_eV": 1.26, "highest_plasma_frequency_eV": 1.51, "resistivity_times_mean_free_path_along_best_axis_1e-16_ohm_m2": 48.8, "resistivity_times_mean_free_path_along_worst_axis_1e-16_ohm_m2": 62.4}, "ground_state": {"method": "r²SCAN+rVV10", "program": "dft", "energy_above_hull_meV_per_atom": 23, "magnetic_order": "none"}, "notes_on_the_results": {"notes": ["The plasma frequency is 1.26 eV in the ab plane and 1.51 along c, with a root mean square of 1.35. On their own k-mesh, these sums have 0.48 states per eV and atom at the Fermi level.", "The resistivity times λ is 62.4 × 10⁻¹⁶ Ω m² in the ab plane and 48.8 along c, with a harmonic mean of 57.1.", "The remaining notes are on the crystal's structure and ground state.", "The ground state's Fermi level lies about 0.3 eV below a gap of about 1.9 eV, with 2 holes between them for every 24 atoms."]}, "run_times": {"this_property": ["r²SCAN+rVV10 single point with band energies, 3 runs (24 atoms, 112 k-points): from 29 s (bands at 25 k-points) to 4.7 min (bands at 320 k-points) on 16 vCPUs (AMD EPYC), summing to 6.2 min.", "BoltzTraP2, band interpolation and Boltzmann transport, 2 runs (24 atoms, 7 bands): 2 s (25 irreducible k-points) and 3 s (54 irreducible k-points) on 4 vCPUs (Intel Xeon).", "Together these used 1.7 vCPU-hours."]}}